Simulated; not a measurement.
{"formula": "Ba2ErNbO6", "space_group": "Fm-3m", "property": "refractive index and optical absorption", "method": {"name": "r²SCAN by independent particles, moved to HSE06's gap, without excitons, local fields, phonons or spin–orbit coupling", "program": "our DFT code"}, "notes": ["The 4f electrons of Er are held in the core, so every transition from or to them is missing, and the real crystal can absorb light below these onsets.", "The onsets share the error of HSE06's gap. In our tests on 35 oxides of early transition metals to which it gave over 4 eV, HSE06's gap was always wider than the measured one, mostly an edge of absorption, by 1.0 eV on average.", "The remaining notes are on the crystal's structure and ground state.", "Er is calculated as trivalent, with its 4f electrons held in the core, so their moment and levels are left out. Its PAW file is pslibrary's, regenerated with an added f projector that was set by agreement with VASP.", "The gap in r²SCAN is usually too narrow, but the 4f levels that are left out, above all Pr's and Tb's, can really lie inside a wide gap, and make the real one narrower still."], "structure": {"cell": {"a": 8.419}, "sites": [["Ba", "8c", 0.25, 0.25, 0.25], ["Er", "4a", 0, 0, 0], ["Nb", "4b", 0.5, 0.5, 0.5], ["O", "24e", 0.2629, 0, 0]], "relaxed_in": "r²SCAN", "starting_structure": "a calculated one from the Materials Project"}, "values": {"refractive_index_at_long_wavelengths": 2.06, "electronic_permittivity": 4.23, "refractive_index_at_589_nm": 2.11, "abbe_number": 31, "onset_of_direct_absorption_at_1_per_μm_eV": 4.72, "onset_above_band_gap_eV": 0.23, "onset_of_direct_absorption_at_10_per_μm_eV": 4.93, "direct_absorption_at_589_nm_per_μm": 0, "efficiency_of_an_ideal_solar_cell_0.5_μm_thick_by_direct_absorption_percent": 0.0}, "ground_state": {"method": "r²SCAN", "program": "our DFT code", "energy_above_hull_meV_per_atom": 0, "magnetic_order_without_4f_moments": "none"}, "notes_on_the_results": {"notes": ["Every transition is moved up by 0.97 eV, which makes the least direct gap 4.50 eV, as in HSE06. That is also its band gap.", "The transition across r²SCAN's least direct gap, at Γ, is forbidden or nearly so: its Kane energy 2|p|²/m is under 0.01 eV. The first transition at that point whose mean Kane energy is 1 eV or more lies 0.22 eV higher.", "Up to 11 eV, the mean ε₂, smoothed, has peaks of 6.6 at 6.2 eV and 6.3 at 9.5 eV."], "on_the_method": {"known_error": "We have no test with 4f electrons held in the core, and in our tests on 54 other crystals with direct gaps over 1.2 eV, it missed the refractive index measured below the gap by 3% on average."}}, "run_times": {"this_property": ["Our DFT code, HSE06 single point (10 atoms, 4×4×4 k-mesh): 12 s on 16 vCPUs (AMD EPYC).", "Our DFT code, r²SCAN single point with independent-particle optics, 2 runs (10 atoms, 5×5×5 k-mesh): 7 s (1 k-point for the optics, 39 empty bands) and 80 s (52 empty bands) on 4 vCPUs (AMD EPYC).", "Together these used 9.0 vCPU-minutes."]}}